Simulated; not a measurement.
{"formula": "Ag3CuF6", "space_group": "P2_1/c", "property": "infrared spectrum", "method": {"name": "r²SCAN, from the harmonic vibrations at Γ and the Born charges, with those charges from Berry phases, and with the electronic permittivity in HSE06", "program": "dft", "known_error": "In our tests of r²SCAN on 200 measured infrared and Raman lines of 41 crystals, half of the frequencies were within 1.6% and nine in ten within 7%, soft ones worst, but no intensity was compared with a measurement; none of those tests was on a magnet."}, "notes": ["In our tests HSE06's electronic permittivity was 5% below the measured one in MnO, and 7 to 25% below PBEsol+U's in four oxides.", "By symmetry, the optical modes are 12Ag + 12Bg, seen in Raman spectra alone; and 17Au + 16Bu, seen in infrared spectra alone.", "Only a few kinds of bond are examined in naming a mode's motion, so it may also stretch others.", "The magnetic order has less symmetry than the atoms, and the modes are averaged over its domains, so any splitting that it causes is left out.", "The lines are at their harmonic, transverse frequencies. Stability away from Γ wasn't calculated. Intensities are areas, averaged over directions and for a mole of the formula as it's written. A relative one has the largest as 100, and is null where symmetry forbids the line. Brackets give the direction of the field that is absorbed. Only the main shares of the kinetic energy are given.", "The remaining notes are on the crystal's structure and ground state.", "r²SCAN can choose the wrong magnetic order, or give one to a crystal that really has none."], "caution": "Some of these results are doubtful; see the notes after them.", "values": {"infrared_active_lines": 33, "strongest_line_cm-1": 438, "its_intensity_km_per_mol": 403, "total_intensity_km_per_mol": 1850, "highest_polar_longitudinal_frequency_cm-1": 484, "lines": [{"frequency_cm-1": 33, "symmetry": "Au (∥ b)", "relative_intensity": 0, "raman_active": false, "kinetic_energy": "Ag 64%, F 22%"}, {"frequency_cm-1": 43, "symmetry": "Bg", "relative_intensity": null, "raman_active": true, "kinetic_energy": "F 59%, Ag 41%", "motion": "turns CuF₆ groups"}, {"frequency_cm-1": 44, "symmetry": "Ag", "relative_intensity": null, "raman_active": true, "kinetic_energy": "Ag 60%, F 40%"}, {"frequency_cm-1": 57, "symmetry": "Bu (⊥ b)", "relative_intensity": 3, "raman_active": false, "kinetic_energy": "Ag 51%, F 28%, Cu 21%"}, {"frequency_cm-1": 57, "symmetry": "Au (∥ b)", "relative_intensity": 0, "raman_active": false, "kinetic_energy": "Ag 88%"}, {"frequency_cm-1": 69, "symmetry": "Ag", "relative_intensity": null, "raman_active": true, "kinetic_energy": "Ag 73%, F 27%"}, {"frequency_cm-1": 71, "symmetry": "Bg", "relative_intensity": null, "raman_active": true, "kinetic_energy": "Ag 61%, F 39%"}, {"frequency_cm-1": 73, "symmetry": "Bu (⊥ b)", "relative_intensity": 0, "raman_active": false, "kinetic_energy": "Ag 94%"}, {"frequency_cm-1": 73, "symmetry": "Au (∥ b)", "relative_intensity": 2, "raman_active": false, "kinetic_energy": "Ag 85%"}, {"frequency_cm-1": 77, "symmetry": "Ag", "relative_intensity": null, "raman_active": true, "kinetic_energy": "Ag 65%, F 35%"}, {"frequency_cm-1": 78, "symmetry": "Au (∥ b)", "relative_intensity": 0, "raman_active": false, "kinetic_energy": "Ag 91%"}, {"frequency_cm-1": 80, "symmetry": "Bu (⊥ b)", "relative_intensity": 6, "raman_active": false, "kinetic_energy": "Ag 87%"}, {"frequency_cm-1": 86, "symmetry": "Bu (⊥ b)", "relative_intensity": 4, "raman_active": false, "kinetic_energy": "Ag 90%"}, {"frequency_cm-1": 88, "symmetry": "Bg", "relative_intensity": null, "raman_active": true, "kinetic_energy": "Ag 59%, F 41%"}, {"frequency_cm-1": 91, "symmetry": "Ag", "relative_intensity": null, "raman_active": true, "kinetic_energy": "F 76%, Ag 24%", "motion": "turns CuF₆ groups"}, {"frequency_cm-1": 96, "symmetry": "Au (∥ b)", "relative_intensity": 0, "raman_active": false, "kinetic_energy": "Ag 81%"}, {"frequency_cm-1": 97, "symmetry": "Bg", "relative_intensity": null, "raman_active": true, "kinetic_energy": "Ag 87%"}, {"frequency_cm-1": 107, "symmetry": "Ag", "relative_intensity": null, "raman_active": true, "kinetic_energy": "Ag 63%, F 37%"}, {"frequency_cm-1": 108, "symmetry": "Bg", "relative_intensity": null, "raman_active": true, "kinetic_energy": "F 76%, Ag 24%", "motion": "turns CuF₆ groups"}, {"frequency_cm-1": 127, "symmetry": "Bu (⊥ b)", "relative_intensity": 24, "raman_active": false, "kinetic_energy": "Ag 49%, F 43%"}, {"frequency_cm-1": 134, "symmetry": "Bg", "relative_intensity": null, "raman_active": true, "kinetic_energy": "F 79%, Ag 21%", "motion": "turns CuF₆ groups"}, {"frequency_cm-1": 138, "symmetry": "Au (∥ b)", "relative_intensity": 7, "raman_active": false, "kinetic_energy": "F 66%, Ag 17%, Cu 17%"}, {"frequency_cm-1": 143, "symmetry": "Au (∥ b)", "relative_intensity": 2, "raman_active": false, "kinetic_energy": "F 55%, Ag 37%"}, {"frequency_cm-1": 146, "symmetry": "Bu (⊥ b)", "relative_intensity": 29, "raman_active": false, "kinetic_energy": "F 56%, Ag 31%", "motion": "stretches Ag–F"}, {"frequency_cm-1": 159, "symmetry": "Bu (⊥ b)", "relative_intensity": 4, "raman_active": false, "kinetic_energy": "F 48%, Ag 32%, Cu 21%", "motion": "shifts CuF₆ groups"}, {"frequency_cm-1": 164, "symmetry": "Au (∥ b)", "relative_intensity": 15, "raman_active": false, "kinetic_energy": "F 62%, Ag 24%", "motion": "stretches Ag–F"}, {"frequency_cm-1": 164, "symmetry": "Ag", "relative_intensity": null, "raman_active": true, "kinetic_energy": "F 93%", "motion": "turns CuF₆ groups"}, {"frequency_cm-1": 181, "symmetry": "Bu (⊥ b)", "relative_intensity": 0, "raman_active": false, "kinetic_energy": "F 91%", "motion": "bends CuF₆ groups"}, {"frequency_cm-1": 183, "symmetry": "Au (∥ b)", "relative_intensity": 5, "raman_active": false, "kinetic_energy": "F 69%, Ag 16%", "motion": "bends CuF₆ groups"}, {"frequency_cm-1": 187, "symmetry": "Au (∥ b)", "relative_intensity": 0, "raman_active": false, "kinetic_energy": "F 67%, Cu 22%", "motion": "bends CuF₆ groups"}, {"frequency_cm-1": 204, "symmetry": "Bu (⊥ b)", "relative_intensity": 7, "raman_active": false, "kinetic_energy": "F 78%", "motion": "bends CuF₆ groups"}, {"frequency_cm-1": 219, "symmetry": "Au (∥ b)", "relative_intensity": 0, "raman_active": false, "kinetic_energy": "F 88%", "motion": "bends CuF₆ groups"}, {"frequency_cm-1": 221, "symmetry": "Ag", "relative_intensity": null, "raman_active": true, "kinetic_energy": "F 96%", "motion": "bends CuF₆ groups"}, {"frequency_cm-1": 230, "symmetry": "Bg", "relative_intensity": null, "raman_active": true, "kinetic_energy": "F 98%", "motion": "bends CuF₆ groups"}, {"frequency_cm-1": 235, "symmetry": "Bu (⊥ b)", "relative_intensity": 2, "raman_active": false, "kinetic_energy": "F 81%", "motion": "bends CuF₆ groups"}, {"frequency_cm-1": 238, "symmetry": "Ag", "relative_intensity": null, "raman_active": true, "kinetic_energy": "F 98%", "motion": "bends CuF₆ groups"}, {"frequency_cm-1": 245, "symmetry": "Ag", "relative_intensity": null, "raman_active": true, "kinetic_energy": "F 99%", "motion": "bends CuF₆ groups"}, {"frequency_cm-1": 250, "symmetry": "Bg", "relative_intensity": null, "raman_active": true, "kinetic_energy": "F 98%", "motion": "bends CuF₆ groups"}, {"frequency_cm-1": 259, "symmetry": "Au (∥ b)", "relative_intensity": 6, "raman_active": false, "kinetic_energy": "F 64%, Cu 34%", "motion": "bends CuF₆ groups"}, {"frequency_cm-1": 260, "symmetry": "Bu (⊥ b)", "relative_intensity": 14, "raman_active": false, "kinetic_energy": "F 57%, Cu 38%", "motion": "bends CuF₆ groups"}, {"frequency_cm-1": 270, "symmetry": "Bg", "relative_intensity": null, "raman_active": true, "kinetic_energy": "F 98%", "motion": "bends CuF₆ groups"}, {"frequency_cm-1": 271, "symmetry": "Bu (⊥ b)", "relative_intensity": 11, "raman_active": false, "kinetic_energy": "F 71%, Cu 27%", "motion": "bends CuF₆ groups"}, {"frequency_cm-1": 274, "symmetry": "Au (∥ b)", "relative_intensity": 6, "raman_active": false, "kinetic_energy": "F 75%, Cu 21%", "motion": "bends CuF₆ groups"}, {"frequency_cm-1": 276, "symmetry": "Bu (⊥ b)", "relative_intensity": 23, "raman_active": false, "kinetic_energy": "F 68%, Cu 29%", "motion": "bends CuF₆ groups"}, {"frequency_cm-1": 282, "symmetry": "Au (∥ b)", "relative_intensity": 1, "raman_active": false, "kinetic_energy": "F 67%, Cu 26%", "motion": "bends CuF₆ groups"}, {"frequency_cm-1": 300, "symmetry": "Ag", "relative_intensity": null, "raman_active": true, "kinetic_energy": "F 100%", "motion": "stretches Cu–F antisymmetrically"}, {"frequency_cm-1": 306, "symmetry": "Bg", "relative_intensity": null, "raman_active": true, "kinetic_energy": "F 100%", "motion": "stretches Cu–F antisymmetrically"}, {"frequency_cm-1": 312, "symmetry": "Ag", "relative_intensity": null, "raman_active": true, "kinetic_energy": "F 100%", "motion": "stretches Cu–F antisymmetrically"}, {"frequency_cm-1": 327, "symmetry": "Bg", "relative_intensity": null, "raman_active": true, "kinetic_energy": "F 100%", "motion": "stretches Cu–F antisymmetrically"}, {"frequency_cm-1": 393, "symmetry": "Bg", "relative_intensity": null, "raman_active": true, "kinetic_energy": "F 100%", "motion": "stretches Cu–F symmetrically"}, {"frequency_cm-1": 407, "symmetry": "Ag", "relative_intensity": null, "raman_active": true, "kinetic_energy": "F 100%", "motion": "stretches Cu–F symmetrically"}, {"frequency_cm-1": 437, "symmetry": "Bu (⊥ b)", "relative_intensity": 36, "raman_active": false, "kinetic_energy": "F 71%, Cu 29%", "motion": "stretches Cu–F antisymmetrically"}, {"frequency_cm-1": 438, "symmetry": "Au (∥ b)", "relative_intensity": 100, "raman_active": false, "kinetic_energy": "F 71%, Cu 29%", "motion": "stretches Cu–F antisymmetrically"}, {"frequency_cm-1": 445, "symmetry": "Bu (⊥ b)", "relative_intensity": 84, "raman_active": false, "kinetic_energy": "F 72%, Cu 27%", "motion": "stretches Cu–F antisymmetrically"}, {"frequency_cm-1": 449, "symmetry": "Au (∥ b)", "relative_intensity": 0, "raman_active": false, "kinetic_energy": "F 71%, Cu 29%", "motion": "stretches Cu–F antisymmetrically"}, {"frequency_cm-1": 452, "symmetry": "Bu (⊥ b)", "relative_intensity": 60, "raman_active": false, "kinetic_energy": "F 70%, Cu 29%", "motion": "stretches Cu–F antisymmetrically"}, {"frequency_cm-1": 456, "symmetry": "Au (∥ b)", "relative_intensity": 4, "raman_active": false, "kinetic_energy": "F 68%, Cu 32%", "motion": "stretches Cu–F antisymmetrically"}]}, "structure": {"cell": {"a": 5.666, "b": 5.894, "c": 9.676, "beta": 123.96}, "sites": [["Ag", "2a", 0, 0, 0], ["Ag", "4e", 0.2226, 0.0597, 0.7472], ["Cu", "2d", 0.5, 0, 0.5], ["F", "4e", 0.1752, 0.1744, 0.4522], ["F", "4e", 0.2715, 0.7294, 0.4334], ["F", "4e", 0.3903, 0.0477, 0.2754]], "relaxed_in": "r²SCAN", "starting_structure": "a calculated one from the Open Quantum Materials Database"}, "ground_state": {"method": "r²SCAN", "program": "dft", "energy_above_hull_meV_per_atom": 0, "magnetic_order": "antiferromagnetic"}, "notes_on_the_results": {"notes": ["The second strongest line, at 445 cm⁻¹, is 84% as strong as the strongest, so a small error could make them change places.", "The Born charges, as means over directions and each element's atoms, are 1.26 for Ag, 2.45 for Cu and −1.04 for F. A line's dipole needn't follow from the mean Born charges, since their principal values run from 0.79 to 1.50 for Ag, from 1.91 to 2.89 for Cu and from −1.89 to −0.42 for F.", "The remaining notes are on the crystal's structure and ground state.", "Without a U, the gap in r²SCAN of a compound with moments on an open d shell can be several times too narrow."]}, "run_times": {"this_property": ["r²SCAN finite-difference Γ-point phonons with their ground state (40 atoms, 84 k-points, spin-polarised): 2.1 h on 16 vCPUs (Intel Xeon).", "r²SCAN single point with Berry-phase polarisation, 61 runs (40 atoms, 140 k-points, spin-polarised): 97 s to 9.4 min each on 16 vCPUs, summing to 6.4 h.", "HSE06 single point (40 atoms, 16 k-points, spin-polarised): 3.1 min on 16 vCPUs (Intel Xeon).", "HSE06 DFPT permittivity and Born charges with their ground state (40 atoms, 16 k-points, further k-points of its own for the field's response, spin-polarised): 64 min on 32 vCPUs (Intel Xeon).", "Together these used 170 vCPU-hours."]}}